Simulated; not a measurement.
{"conductor": "Cu (fcc)", "boundary": "Σ7 (321)[-111] symmetric tilt boundary", "disorientation_deg": 38.2, "guest": "Cl", "series": ["The resistance that guests add to the Σ7 (321)[-111] symmetric tilt boundary of Cu (fcc)", "The resistance that Cl adds to conductors' grain boundaries"], "method": "Landauer transmission at zero bias between two semi-infinite perfect crystals, from plane-wave PAW DFT in our DFT code, in r²SCAN, PBEsol and LAK (the meta-GGA of Lebeda, Aschebrock and Kümmel), all on one structure. The junction's potential comes from a slab of 99 atoms, with about 15 Å or more of each crystal, k-points that span 38 Å or more, a Gaussian smearing of 0.1 eV and no search for lower electronic states. Each crystal's potential comes from a bulk run of its own. The plane waves fade out smoothly around 450 eV in r²SCAN, 390 eV in PBEsol and 570 eV in LAK. The conductance per area, G, is averaged over the electrons' energies at 300 K, with the atoms at rest, and is summed over 412 inequivalent k-points in r²SCAN, which the program refined. With G₁ and G₂ the perfect crystals' ballistic conductances, the specific resistance is 1/G − (1/G₁ + 1/G₂)/2, a formula that takes the arriving electrons' directions to be randomised. 1 fΩ m² is 10⁻¹⁵ Ω m². Those sizes and methods are of the cell with 4.18 guests per nm². The clean boundary has the same cutoffs, in its own repeat.", "structure_found_by": "The clean boundary is flat, ordered and at 0 K. 1,609 trials on interatomic potentials, ranked by the learned potential PET-MAD, proposed its forms. r²SCAN relaxed the best in a periodic bicrystal, whose boundaries are about 12 Å apart, and this is the lowest that ended soundly, or the simplest that ties with it. It was then set between two perfect crystals at r²SCAN's lattice, which were held at the offset of that bicrystal's grains, and r²SCAN relaxed the 18 Å between them again, in a slab with about 7 Å or more of each. At 1.05 guests per nm², a learned potential proposed the guest's sites, r²SCAN relaxed 7 of them, and the lowest sound one was taken. Each denser cell starts from that site in a smaller repeat, with no new search, so it needn't be the lowest form at its coverage, and whether it would form wasn't calculated. Every cell was relaxed as a bicrystal with guests at one of its two boundaries, whose grains could part and slide, and then between perfect crystals as the clean one was. The guests are an ordered array, and not a random one. The dilute guest had no moment over 0.1 μB, so no cell has spin.", "tests": "On 15 ordered grain boundaries in 11 conductors, 25 Å of each crystal in the slab changed the resistance by at most 0.5%. Relaxing a region about 10 Å thicker around each of those boundaries changed its resistance by at most 2%. As a second code, SIESTA with TBtrans repeated 200 of our smaller ordered boundaries in PBEsol, on the same structures and by the same formula. Of those, 95 had a guest, and 183 were drawn at random. It gave no result on 2 more. Our DFT code's whole resistance differed from SIESTA's by a median 1.3%, and by at most 20%. In seven null tests, in which the guest was the host's own atom in a shaken supercell, the resistance came within 1.5% of the clean boundary's, and our margin for a real change is twice that. Without the refined run, what the guests add in the main method moved by a median 0.2% of the clean boundary's resistance, and by at most 3%, in 51 cells of 19 cases. A null test at copper's coherent twin was then 3.6% off, so without that run the margin is 7% at a boundary that reflects under a tenth.", "lab_check": "We found no usable measurement of what a known amount of an impurity adds to a boundary's resistance. On elemental metals' clean boundaries this method missed its lab check, as in earlier studies, since real polycrystals resisted up to several times as much.", "the_dilute_site": {"about": "In r²SCAN, PBEsol and RPBE, on r²SCAN's structures, scaled to each method's lattice, at a fixed length and at 0 K. A negative energy favours the boundary over the guest's lowest site in the bulk. In 20 tests, twice the area moved such an energy by about 0.04 eV on average (3 to 6% of the mean size), and by 0.2 eV at most. The lab check above isn't of these energies.", "sort": "in place of Cu", "distance_from_the_boundary's_plane_A": 0.76, "segregation_energy_eV": {"r²SCAN": -1.03, "PBEsol": -0.93, "RPBE": -0.85}}, "by_coverage": [{"guests_per_nm2": 1.05, "guests'_spacing_along_their_rows_and_between_those_A": [9.1, 10.4], "doubts": ["Some of these results are doubtful; see the notes after them."], "results": {"r²SCAN": {"specific_resistance_fOhm_m2": 0.305, "conductance_per_fOhm_m2": 0.8483, "perfect_crystal's_ballistic_conductance_per_fOhm_m2": 1.14, "percent_of_channels_reflected": 25.9, "program's_estimate_of_the_k_sum's_error_in_the_conductance_percent": 0.6}, "PBEsol": {"specific_resistance_fOhm_m2": 0.3, "conductance_per_fOhm_m2": 0.8528, "perfect_crystal's_ballistic_conductance_per_fOhm_m2": 1.15, "percent_of_channels_reflected": 25.6, "program's_estimate_of_the_k_sum's_error_in_the_conductance_percent": 0.6}, "LAK": {"specific_resistance_fOhm_m2": 0.314, "conductance_per_fOhm_m2": 0.8408, "perfect_crystal's_ballistic_conductance_per_fOhm_m2": 1.14, "percent_of_channels_reflected": 26.4, "program's_estimate_of_the_k_sum's_error_in_the_conductance_percent": 0.5}}, "clean_boundary's_specific_resistance_fOhm_m2": {"r²SCAN": 0.157, "PBEsol": 0.155, "LAK": 0.162}, "added_resistance_fOhm_m2": {"r²SCAN": 0.149, "PBEsol": 0.144, "LAK": 0.152}, "added_as_percent_of_the_clean": {"r²SCAN": 95, "PBEsol": 93, "LAK": 93}, "agreement": "All 3 methods with a value have it raise the resistance, by 93% to 95%.", "in_r²SCAN": {"guest's_neighbours_within_1.25_times_its_shortest_bonds_A": {"Cu": [2.38, 2.39, 2.43, 2.45, 2.48, 2.64, 2.86]}, "widening_over_the_clean_boundary_A": 0.06, "grains'_slide_from_the_start_A": 0.03, "largest_change_in_a_distance_under_3.5_A_from_the_start_A": 0.04, "guest's_Bader_charge_e": -0.59}, "notes_on_the_results": {"doubts": ["In r²SCAN and PBEsol and LAK this cell or the clean one lacks the second, refined self-consistent run, so their difference is less sure."]}}, {"guests_per_nm2": 4.18, "guests'_spacing_along_their_rows_and_between_those_A": [4.4, 5.5], "doubts": ["Some of these results are doubtful; see the notes after them."], "results": {"r²SCAN": {"specific_resistance_fOhm_m2": 1.06, "conductance_per_fOhm_m2": 0.5169, "perfect_crystal's_ballistic_conductance_per_fOhm_m2": 1.14, "percent_of_channels_reflected": 54.8, "program's_estimate_of_the_k_sum's_error_in_the_conductance_percent": 0.7}, "PBEsol": {"specific_resistance_fOhm_m2": 1.01, "conductance_per_fOhm_m2": 0.5324, "perfect_crystal's_ballistic_conductance_per_fOhm_m2": 1.15, "percent_of_channels_reflected": 53.5, "program's_estimate_of_the_k_sum's_error_in_the_conductance_percent": 0.7}, "LAK": {"specific_resistance_fOhm_m2": 1.11, "conductance_per_fOhm_m2": 0.5044, "perfect_crystal's_ballistic_conductance_per_fOhm_m2": 1.14, "percent_of_channels_reflected": 55.8, "program's_estimate_of_the_k_sum's_error_in_the_conductance_percent": 0.7}}, "clean_boundary's_specific_resistance_fOhm_m2": {"r²SCAN": 0.157, "PBEsol": 0.155, "LAK": 0.162}, "added_resistance_fOhm_m2": {"r²SCAN": 0.904, "PBEsol": 0.85, "LAK": 0.944}, "added_as_percent_of_the_clean": {"r²SCAN": 577, "PBEsol": 547, "LAK": 582}, "agreement": "All 3 methods with a value have it raise the resistance, by 547% to 582%.", "in_r²SCAN": {"guest's_neighbours_within_1.25_times_its_shortest_bonds_A": {"Cu": [2.31, 2.33, 2.44, 2.44]}, "widening_over_the_clean_boundary_A": 0.51, "grains'_slide_from_the_start_A": 1.18, "largest_change_in_a_distance_under_3.5_A_from_the_start_A": 1.24, "guest's_Bader_charge_e": -0.61}, "notes_on_the_results": {"doubts": ["From its start at the searched site the grains slid by 1.2 Å, and neighbours' distances changed by up to 1.2 Å. So the boundary has changed its form, and the added resistance includes that.", "In r²SCAN and PBEsol and LAK this cell or the clean one lacks the second, refined self-consistent run, so their difference is less sure."]}}], "the_boundary": {"about": "In r²SCAN, for the clean boundary in the periodic bicrystal. A bond joins atoms within 3.05 Å. An atom is disturbed if its neighbours lie, as a root mean square, over a tenth of the shortest bond from their places in either grain.", "lattice_constants_A": [3.576, 3.576, 3.576], "energy_J_m2": 0.951, "excess_volume_A3_per_A2": 0.25, "repeat's_area_A2": 23.9, "the_boundary's_plane_is": "no mirror or glide plane", "disturbed_atoms_per_nm2": 41.8, "net_bonds_missing_per_nm2": 16.7, "shortest_distances_A": {"bicrystal": {"Cu–Cu": 2.31}, "bulk": {"Cu–Cu": 2.53}}}, "structure_at_4.18_guests_per_nm2": {"guest's_place_among_the_atoms_between_counted_from_0": 20, "repeat_in_the_plane_A": [[4.1288, 3.8621, 0.0], [-2.0644, 3.8621, 0.0]], "lower_crystal": {"fills_the_heights_below_A": 3.225, "vectors_A": [[-2.0644, 3.8621, 0.0], [-4.1288, -3.8621, 0.0], [0.0, -2.4828, 0.4778]], "atoms_A": [["Cu", -0.83, 4.016, 6.331]]}, "atoms_between_A": [["Cu", 1.236, 3.466, 3.462], ["Cu", -0.832, 4.846, 3.945], ["Cu", -0.832, 2.364, 4.42], ["Cu", 3.299, 3.745, 4.901], ["Cu", 1.234, 5.125, 5.369], ["Cu", 1.231, 2.644, 5.851], ["Cu", -0.83, 4.024, 6.336], ["Cu", -0.829, 1.541, 6.813], ["Cu", 1.23, 6.774, 7.291], ["Cu", 1.237, 4.303, 7.758], ["Cu", 1.227, 1.824, 8.253], ["Cu", -0.837, 3.213, 8.714], ["Cu", 3.297, 4.558, 9.189], ["Cu", 1.201, 5.921, 9.701], ["Cu", 1.21, 3.488, 10.159], ["Cu", -0.83, 4.897, 10.693], ["Cu", -0.84, 2.371, 11.01], ["Cu", 3.28, 3.681, 11.516], ["Cu", 1.465, 5.255, 12.265], ["Cu", -0.147, 1.367, 13.122], ["Cl", 0.27, 3.644, 13.408], ["Cu", 2.61, 3.301, 14.001], ["Cu", 2.289, 5.676, 14.81], ["Cu", 0.25, 0.42, 15.357], ["Cu", 0.293, 2.899, 15.731], ["Cu", 0.273, 5.425, 16.196], ["Cu", 2.332, 3.998, 16.661], ["Cu", 2.355, 6.468, 17.185], ["Cu", 0.301, 1.255, 17.66], ["Cu", 0.296, 3.744, 18.1], ["Cu", 2.366, 2.365, 18.614], ["Cu", 2.363, 4.828, 19.085], ["Cu", -1.761, 3.458, 19.559], ["Cu", 0.3, 2.082, 20.033], ["Cu", 0.3, 4.56, 20.507], ["Cu", 2.367, 3.179, 20.999], ["Cu", 2.369, 5.662, 21.472]], "upper_crystal": {"fills_the_heights_above_A": 21.708, "vectors_A": [[2.0644, -3.8621, 0.0], [4.1288, 3.8621, 0.0], [0.0, 2.4828, 0.4778]], "atoms_A": [["Cu", 2.37, 4.834, 19.08]]}}, "run_times": ["r²SCAN relaxation between two leads, in our DFT code (67 atoms): 10 s on one H200.", "r²SCAN relaxation of a bicrystal and its third vector, in our DFT code, 2 runs (200 atoms): 150 to 156 s each on 32 vCPUs (Intel Xeon).", "r²SCAN relaxation between two leads, in our DFT code (268 atoms): 776 s on 32 vCPUs (AMD EPYC).", "r²SCAN transmission in our DFT code, 3 runs (99 to 396 atoms): 48 to 397 s each on one H100.", "PBEsol transmission in our DFT code, 3 runs (99 to 396 atoms): 48 to 407 s each on one H100.", "LAK transmission in our DFT code, 3 runs (99 to 396 atoms): 57 to 543 s each on one H100.", "r²SCAN relaxation of a bicrystal and its third vector, in our DFT code, 2 runs (50 atoms): 54 to 76 s each on 16 vCPUs (AMD EPYC, Intel Xeon 6975P-C).", "r²SCAN relaxation between two leads, in our DFT code (67 atoms): 11 s on one H100."]}